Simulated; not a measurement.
{"formula": "(C10H6)(C8H4N2)", "space_group": "P-1", "property": "refractive index and optical absorption", "method": {"name": "r²SCAN+rVV10 by independent particles, moved to HSE06's gap, without excitons, local fields, phonons or spin–orbit coupling", "program": "dft", "known_error": "In our tests on three crystals of molecules or rare-gas atoms the refractive index was 6 to 9% too high, partly because their relaxed cells are denser than the measured ones."}, "notes": ["Local fields, which are strong in a molecule or a molecular ion, would lower the index most along its bonds, and can halve the birefringence.", "The onsets rest on HSE06's gap, which is too narrow in such crystals, and leave out excitons, which lower a real edge and so take back much of that error, or reverse it. In our two tests, that gap lay 0.3 and 0.4 eV above the measured edge of absorption.", "Coordinates of k are in the reciprocal axes of the conventional cell.", "The remaining notes are on the crystal's structure and ground state.", "In a crystal of molecules, the gap in r²SCAN+rVV10 was typically 35 to 45% narrower than by G₀W₀ in our tests."], "values": {"refractive_index_at_long_wavelengths": 1.9, "electronic_permittivity": 3.6, "refractive_index_at_589_nm": 1.99, "refractive_index_at_589_nm_by_polarisation": {"at 35° from a": 1.54, "at 52° from b": 1.82, "at 30° from c": 2.49}, "birefringence_at_long_wavelengths": 0.811, "birefringence_at_589_nm": 0.949, "abbe_number": 12, "onset_of_direct_absorption_at_1_per_μm_eV": 3.46, "onset_above_band_gap_eV": 0.03, "onset_of_direct_absorption_at_10_per_μm_eV": 3.58, "direct_absorption_at_589_nm_per_μm": 0, "efficiency_of_an_ideal_solar_cell_0.5_μm_thick_by_direct_absorption_percent": 1.1}, "structure": {"cell": {"a": 7.033, "b": 7.286, "c": 8.059, "alpha": 114.96, "beta": 91.93, "gamma": 117.34}, "sites": [["C", "2i", 0.0176, 0.3001, 0.436], ["C", "2i", 0.0353, 0.6415, 0.6939], ["C", "2i", 0.0536, 0.4405, 0.6317], ["C", "2i", 0.1088, 0.3788, 0.7631], ["C", "2i", 0.159, 0.3229, 0.8712], ["C", "2i", 0.3961, 0.1237, 0.2398], ["C", "2i", 0.4499, 0.0616, 0.372], ["C", "2i", 0.4706, 0.8624, 0.3056], ["C", "2i", 0.4797, 0.1997, 0.5662], ["H", "2i", 0.0284, 0.1428, 0.3868], ["H", "2i", 0.0649, 0.7521, 0.8447], ["H", "2i", 0.2086, 0.2741, 0.9652], ["H", "2i", 0.4473, 0.7585, 0.1549], ["H", "2i", 0.4638, 0.3538, 0.6162], ["N", "2i", 0.3495, 0.1742, 0.1333]], "relaxed_in": "r²SCAN+rVV10", "starting_structure": "a measured one from the Crystallography Open Database"}, "ground_state": {"method": "r²SCAN+rVV10", "program": "dft", "energy_above_hull_meV_per_atom": 379, "magnetic_order": "none"}, "notes_on_the_results": {"notes": ["Every transition is moved up by 0.72 eV, which makes the least direct gap 3.46 eV, as in HSE06. The band gap in HSE06 is 3.43 eV, and without phonons nothing is absorbed between the two.", "The transition across r²SCAN+rVV10's least direct gap, at the zone-boundary point k = (0.5, −0.5, 0), is weak: its Kane energy 2|p|²/m is 0.25 eV, as a mean over polarisations. The first transition at that point whose mean Kane energy is 1 eV or more lies 0.67 eV higher.", "Some polarisation reaches 1 per μm at 3.46 eV, and each has done so by 4.09 eV. But they don't all reach it at once until 4.38 eV.", "Up to 10 eV, the mean ε₂, smoothed by 0.1 eV, has 6 peaks, of which the lowest in energy and the most prominent are 0.89 at 3.6 eV, 8.7 at 4.3 eV, 3.3 at 8.0 eV and 3.6 at 9.0 eV.", "The remaining notes are on the crystal's structure and ground state.", "Its volume ends 8% smaller than in the measured structure from which it began. The calculation leaves out thermal and zero-point expansion."]}, "run_times": {"this_property": ["HSE06 single point with band energies (30 atoms, 36 k-points, bands at 7 k-points): 15 s on 16 vCPUs (Intel Xeon).", "r²SCAN+rVV10 single point with independent-particle optics (30 atoms, 60 k-points, 122 bands, k·p interpolation between the k-points): 16 s on 16 vCPUs (AMD EPYC).", "r²SCAN+rVV10 single point with independent-particle optics (30 atoms, 60 k-points, 1 k-point for the optics, 44 empty bands): 14 s on 16 vCPUs (Intel Xeon).", "Together these used 12 vCPU-minutes."]}}